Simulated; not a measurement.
{"formula": "Cu3Al", "space_group": "Pm-3m", "property": "Raman spectrum", "method": {"name": "harmonic modes at Γ, from force constants by perturbation theory in r²SCAN", "program": "The DFT code, with our own scripts for the modes and their symmetries", "known_error": "In our tests on 8 metals, half of 23 measured Raman lines were met within 2.1%, but three were 13 to 15% off."}, "notes": ["The k-points can move a metal's low modes far: in our tests a denser mesh raised one by half in one metal, and made a large imaginary one real in another."], "values": {"lines_allowed_by_symmetry": 0, "strongest_line_cm-1": null, "strongest_line_percent_of_area": null, "strongest_line_efficiency_1e-9_per_cm_per_sr": 0, "total_efficiency_1e-9_per_cm_per_sr": 0, "lines": [], "optical_modes_by_where_symmetry_allows_them": {"infrared": "2T1u", "neither Raman nor infrared": "T2u"}}, "structure": {"cell": {"a": 3.642}, "sites": [["Cu", "3c", 0, 0.5, 0.5], ["Al", "1a", 0, 0, 0]], "relaxed_in": "r²SCAN", "starting_structure": "an ordered model of a disordered alloy, made by putting other elements into a structure from the Materials Project or the Crystallography Open Database and relaxing it with the learned potential PET-OMat"}, "ground_state": {"method": "r²SCAN", "program": "dft", "energy_above_hull_meV_per_atom": 11, "magnetic_order": "none"}, "notes_on_the_results": {"notes": ["There is no first-order Raman line. Weaker scattering by pairs of phonons isn't calculated.", "A separate calculation of its harmonic spectrum, by frozen waves, found no imaginary mode at its own wavevectors.", "The remaining notes are on the crystal's structure and ground state.", "The crystal lies 11 meV per atom above another structure of this formula, one from the Materials Project in space group Pmmn."]}, "run_times": {"this_property": ["r²SCAN DFPT Γ-point phonons with their ground state (4 atoms, 4,394 k-points): 2.2 min on 16 vCPUs (AMD EPYC)."]}}